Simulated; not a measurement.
{"formula": "InOF", "space_group": "Pbcm", "property": "refractive index and optical absorption", "method": {"name": "r²SCAN by independent particles, moved to HSE06's gap, without excitons, local fields, phonons or spin–orbit coupling", "program": "dft", "known_error": "In our tests on 54 crystals with direct gaps over 1.2 eV, it missed the refractive index measured below the gap by 3% on average, while Abbe numbers were about a quarter too high, and absorption near the edge was often only half the measured."}, "notes": ["The onsets share the error of HSE06's gap. In our tests on 31 oxides and halides of Zn, Cd, Ga, In, Ge, Sn or Sb, HSE06's gap was nearly always narrower than the measured one, by 0.55 eV on average.", "The remaining notes are on the crystal's structure and ground state.", "The gap of an oxide of Zn, Cd, In or tetravalent Sn in r²SCAN is often half the real one."], "caution": "The crystal's structure or ground state is in some doubt; see the notes after the results.", "structure": {"cell": {"a": 5.034, "b": 5.412, "c": 5.533}, "sites": [["In", "4d", 0.1862, 0.0223, 0.25], ["O", "4c", 0.9648, 0.25, 0], ["F", "4d", 0.433, 0.364, 0.25]], "relaxed_in": "r²SCAN", "starting_structure": "a calculated one from the Alexandria database"}, "values": {"refractive_index_at_long_wavelengths": 1.81, "electronic_permittivity": 3.27, "refractive_index_at_589_nm": 1.85, "refractive_index_at_589_nm_by_polarisation": {"along a": 1.81, "along b": 1.89, "along c": 1.84}, "birefringence_at_long_wavelengths": 0.062, "birefringence_at_589_nm": 0.074, "abbe_number": 26, "onset_of_direct_absorption_at_1_per_μm_eV": 3.49, "onset_above_band_gap_eV": 0.72, "onset_of_direct_absorption_at_10_per_μm_eV": 4.55, "direct_absorption_at_589_nm_per_μm": 0, "efficiency_of_an_ideal_solar_cell_0.5_μm_thick_by_direct_absorption_percent": 1.2}, "ground_state": {"method": "r²SCAN", "program": "dft", "energy_above_hull_meV_per_atom": 37, "magnetic_order": "none"}, "notes_on_the_results": {"notes": ["Every transition is moved up by 0.96 eV, which makes the least direct gap 2.76 eV, as in HSE06. That is also its band gap.", "The transition across r²SCAN's least direct gap, at Γ, is weak: its Kane energy 2|p|²/m is 0.03 eV, as a mean over polarisations (0.00 along a, 0.00 along b and 0.08 along c). The first transition at that point whose mean Kane energy is 1 eV or more lies 0.68 eV higher.", "Direct absorption that is under 1 per μm, but can still matter in a thick piece, begins at the least direct gap of 2.76 eV.", "Some polarisation reaches 1 per μm at 3.44 eV, and at 4.32 eV all of them do, a spread of 0.88 eV. By axis, it is first reached at 4.32 eV along a, 3.44 eV along b and 3.56 eV along c.", "Up to 10 eV, the mean ε₂, smoothed by 0.1 eV, has a peak of 2.0 at 8.4 eV.", "Sunlight (AM1.5G) offers 3.4 mA/cm² above the band gap of 2.76 eV, of which a film 500 nm thick on a mirror, with no reflection at its front, absorbs 0.5. With only the radiative loss of a perfect absorber with that gap, a film's efficiency would be 1.2%.", "The remaining notes are on the crystal's structure and ground state.", "The crystal lies 37 meV per atom above another structure of this formula, one from the Materials Project in space group Fddd."]}, "run_times": {"this_property": ["HSE06 single point with band energies (12 atoms, 54 k-points, bands at 6 k-points): 12 s on 16 vCPUs (AMD EPYC).", "r²SCAN single point with independent-particle optics (12 atoms, 120 k-points, 60-point k-mesh for the optics, 87 bands, k·p interpolation between the k-points): 26 s on 4 vCPUs (AMD EPYC).", "r²SCAN single point with independent-particle optics (12 atoms, 120 k-points, 1 k-point for the optics, 18 empty bands): 8 s on 4 vCPUs (AMD EPYC).", "Together these used 5.5 vCPU-minutes."]}}